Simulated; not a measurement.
{"formula": "YAuGe", "space_group": "P6_3mc", "property": "relaxed structure and ground state", "method": {"name": "r²SCAN", "program": "VASP 6.6.1", "in_general": "The crystal is relaxed with density functional theory in VASP, a plane-wave PAW code, using r²SCAN, a meta-GGA functional, with spin. DFT starts from a learned potential's guess (PET-MAD or PET-OMat) where that lies near the starting structure, and from the starting structure too where the guess goes far. A few collinear magnetic orders are tried wherever a moment survives, and the relaxation keeps the starting symmetry unless such an order lowers it. All this is at 0 K, for perfectly ordered crystals, without zero-point energy, spin–orbit coupling, a Hubbard U or long-range dispersion forces. VASP gives the energies, forces and stresses, and our own optimiser moves the atoms and the cell, with the stress corrected for the finite cutoff."}, "structure": {"cell": {"a": 4.422, "c": 7.412}, "sites": [["Y", "2a", 0, 0, 0], ["Au", "2b", "1/3", "2/3", 0.2164], ["Ge", "2b", "1/3", "2/3", 0.7918]], "relaxed_in": "r²SCAN", "starting_structure": "a measured one from the Crystallography Open Database", "before_relaxation": {"space_group": "P6_3mc", "cell": {"a": 4.41, "c": 7.309}, "sites": [["Y", "2a", 0, 0, 0], ["Au", "2b", "1/3", "2/3", 0.2159], ["Ge", "2b", "1/3", "2/3", 0.7909]]}}, "values": {"volume_Å3_per_atom": 20.92, "density_g_per_cm3": 9.48, "formation_energy_eV_per_atom": -0.923, "cohesive_energy_eV_per_atom": 4.72, "band_gap_eV": 0.0, "magnetic_order": "none"}, "measured": ["Measured at an unlisted temperature: a = 4.410 Å and c = 7.309 Å (Schnelle et al., Journal of Physics Condensed Matter, 1997; COD 1510171). The relaxed volume is 2.0% larger. In the measured cell, the relaxed fractional coordinates put every atom within 0.01 Å of its measured place."], "notes_on_the_results": {"notes": ["Relaxed YAuGe: space group P6_3mc, 6 atoms in the primitive cell, 20.92 Å³ per atom, 9.48 g/cm³", "Neighbours: Y has 6 Ge (3 at 2.98 and 3 at 3.35 Å) and 6 Au (3 at 3.02 and 3 at 3.31 Å). Au has 4 Ge (3 at 2.61 and 1 at 3.15 Å) and 6 Y (3 at 3.02 and 3 at 3.31 Å). Ge has 4 Au (3 at 2.61 and 1 at 3.15 Å) and 6 Y (3 at 2.98 and 3 at 3.35 Å). The shortest Y–Y distance is 3.71 Å.", "Formation energy: −0.923 eV per atom, from hcp Y (space group P6_3/mmc, ferromagnetic in r²SCAN, unlike the real metal; the moments lower it by about 40 meV per atom), fcc Au (space group Fm-3m) and Ge (space group Fd-3m).", "Magnetism: no moments. No lower state came from starting with parallel spins.", "Band gap (r²SCAN): none, as the valence and conduction bands overlap, by at least 0.35 eV. The density of states at the Fermi level, averaged over about 0.1 eV, is 0.13 per eV per atom."]}, "run_times": {"this_calculation": ["VASP, r²SCAN single point, 4 runs (6 atoms): from 57 s (48 k-points, spin-polarised, light settings) to 3.0 min (486 k-points) on 4 vCPUs (Intel Xeon), summing to 7.4 min.", "The learned potential PET-OMat, finite-difference Hessian to precondition DFT's relaxation, 2 runs (6 atoms): 7 to 9 s each on 4 vCPUs (Intel Xeon).", "VASP, r²SCAN relaxation (6 atoms, 196 k-points, 2 steps): 3.5 min on 4 vCPUs (Intel Xeon).", "VASP, r²SCAN relaxation (6 atoms, 486 k-points, 2 steps): 2.5 min on 16 vCPUs (AMD EPYC).", "VASP, r²SCAN single point with band energies, 2 runs (6 atoms, 486 k-points): 1.7 min (bands at 14 k-points) and 7.3 min (bands at 392 k-points) on 16 vCPUs (AMD EPYC).", "Together these used 3.8 vCPU-hours."]}}